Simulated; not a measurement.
{"formula": "Ag2TiI6O18", "space_group": "R-3", "property": "phonon spectrum", "method": {"name": "harmonic phonons by finite displacements in r²SCAN", "program": "The DFT code for the forces and phonopy 4.13 for the interpolation, with our own scripts for the force constants and sums", "known_error": "In our tests of r²SCAN on insulators without moments, the highest optical frequency at Γ, without any longitudinal shift, was typically 1.3% from the measured one (91 crystals) and the entropy at 298 K 1.2% (62), with nine in ten within about 6 and 4%, but one soft polar mode was 30% too low."}, "notes": ["The force constants are from frozen waves at 4 distinct wavevectors, on a superlattice that is at least 14 Å across.", "The LO–TO splitting is from Born charges and ε∞ found by perturbation theory with r²SCAN.", "The sums over the modes are given whether or not the crystal survives to each temperature, and leave out anharmonicity and thermal expansion.", "An instability between the calculated wavevectors could be missed, as could a weak one to a uniform strain.", "The Debye temperature is that of a Debye spectrum with the same mean frequency, and can lie far from the usual one, which rests on the sound waves.", "The dispersion's lines are in the reciprocal axes of the conventional cell, and run from Γ up to the wave that doubles the primitive cell. A point with * is interpolated, which is least sure for the lowest branches, and can make a real mode imaginary. At ζ = 0 the longitudinal modes have their shift for that direction.", "Wavevectors q are in the reciprocal axes of the conventional cell.", "The values leave out spin–orbit coupling.", "The remaining notes are on the crystal's structure and ground state.", "r²SCAN puts Cu's and Ag's filled d levels too high, so such a compound's gap is typically 0.8 to 1.5 eV too narrow, and can close.", "With spin–orbit coupling a gap in r²SCAN is usually too narrow, so it needn't be nearer the real one than the gap without."], "structure": {"cell": {"a": 10.895, "c": 11.394}, "sites": [["Ag", "6c", 0, 0, 0.3159], ["Ti", "3a", 0, 0, 0], ["I", "18f", 0.005, 0.397, 0.7735], ["O", "18f", 0.0721, 0.5767, 0.3585], ["O", "18f", 0.0773, 0.5518, 0.112], ["O", "18f", 0.0818, 0.1675, 0.101]], "relaxed_in": "r²SCAN", "starting_structure": "a measured one from the Crystallography Open Database"}, "values": {"has_imaginary_modes": false, "highest_frequency_cm-1": 813, "optical_frequencies_at_gamma_cm-1": [38, 38, 51, 51, 56, 61, 61, 73, 78, 78, 94, 94, 96, 96, 105, 105, 124, 124, 127, 140, 140, 146, 150, 173, 173, 182, 182, 188, 201, 201, 214, 228, 228, 241, 256, 256, 281, 281, 282, 285, 302, 302, 320, 320, 324, 340, 340, 350, 362, 362, 368, 371, 371, 400, 426, 438, 438, 444, 444, 462, 602, 602, 606, 613, 613, 703, 705, 705, 722, 724, 724, 728, 769, 769, 773, 795, 795, 809], "frequencies_at_zone_boundary_cm-1": {"q = (1/2, 0, 1/2)": [23, 32, 32, 39, 47, 51, 51, 56, 61, 61, 74, 77, 82, 84, 94, 101, 106, 108, 111, 125, 125, 132, 138, 146, 147, 151, 152, 164, 187, 193, 198, 201, 209, 215, 220, 222, 228, 251, 265, 274, 276, 286, 294, 301, 306, 321, 329, 331, 344, 347, 354, 363, 370, 371, 375, 378, 388, 427, 438, 446, 453, 459, 472, 572, 609, 610, 637, 654, 697, 701, 714, 723, 731, 734, 762, 766, 773, 782, 791, 798, 810], "q = (0, 1/2, 1)": [29, 38, 38, 40, 44, 52, 55, 60, 70, 71, 74, 76, 84, 87, 97, 99, 105, 106, 113, 118, 124, 128, 132, 146, 149, 154, 162, 167, 175, 190, 192, 194, 208, 208, 220, 227, 233, 250, 254, 265, 275, 283, 291, 294, 307, 326, 329, 335, 346, 349, 356, 361, 368, 373, 375, 383, 396, 418, 444, 449, 454, 461, 477, 564, 606, 612, 635, 653, 699, 708, 714, 717, 736, 744, 757, 764, 770, 782, 784, 798, 812], "q = (0, 0, 3/2)": [32, 34, 34, 40, 47, 47, 67, 67, 73, 77, 77, 78, 78, 92, 102, 102, 104, 109, 109, 114, 123, 133, 134, 134, 137, 137, 162, 162, 187, 190, 190, 205, 208, 209, 215, 215, 245, 245, 245, 256, 265, 284, 284, 294, 294, 334, 345, 345, 358, 358, 360, 364, 367, 367, 384, 384, 384, 428, 428, 448, 451, 472, 472, 569, 569, 634, 634, 652, 699, 715, 715, 726, 726, 752, 766, 766, 774, 774, 774, 794, 812]}, "dispersion_cm-1": {"(ζ, 0, 0)": {"ζ = 0": [0, 0, 0, 38, 38, 51, 51, 56, 61, 65, 73, 78, 78, 94, 94, 96, 97, 105, 105, 124, 127, 140, 140, 146, 147, 150, 173, 182, 182, 182, 188, 201, 209, 214, 228, 228, 241, 256, 272, 281, 281, 282, 285, 302, 320, 320, 324, 335, 340, 350, 362, 362, 363, 368, 371, 375, 400, 426, 438, 438, 444, 462, 479, 602, 606, 613, 613, 697, 703, 705, 722, 724, 724, 728, 731, 769, 773, 778, 795, 795, 809], "ζ = 3/4*": [29, 35, 37, 40, 42, 51, 58, 64, 66, 69, 72, 77, 87, 89, 95, 102, 104, 108, 114, 116, 125, 131, 133, 137, 140, 160, 162, 172, 176, 181, 188, 204, 207, 212, 215, 224, 244, 249, 256, 264, 272, 281, 288, 295, 302, 327, 333, 339, 347, 356, 357, 362, 364, 367, 378, 384, 391, 428, 430, 444, 460, 466, 476, 572, 585, 624, 635, 650, 697, 709, 712, 723, 732, 745, 757, 765, 771, 780, 786, 796, 813], "ζ = 3/2": [29, 38, 38, 40, 44, 52, 55, 60, 70, 71, 74, 76, 84, 87, 97, 99, 105, 106, 113, 118, 124, 128, 132, 146, 149, 154, 162, 167, 175, 190, 192, 194, 208, 208, 220, 227, 233, 250, 254, 265, 275, 283, 291, 294, 307, 326, 329, 335, 346, 349, 356, 361, 368, 373, 375, 383, 396, 418, 444, 449, 454, 461, 477, 564, 606, 612, 635, 653, 699, 708, 714, 717, 736, 744, 757, 764, 770, 782, 784, 798, 812]}, "(ζ, ζ, 0)": {"ζ = 0": [0, 0, 0, 38, 38, 51, 51, 56, 61, 65, 73, 78, 78, 94, 94, 96, 97, 105, 105, 124, 127, 140, 140, 146, 147, 150, 173, 182, 182, 182, 188, 201, 209, 214, 228, 228, 241, 256, 272, 281, 281, 282, 285, 302, 320, 320, 324, 335, 340, 350, 362, 362, 363, 368, 371, 375, 400, 426, 438, 438, 444, 462, 479, 602, 606, 613, 613, 697, 703, 705, 722, 724, 724, 728, 731, 769, 773, 778, 795, 795, 809], "ζ = 1/3*": [26, 36, 37, 39, 46, 51, 54, 59, 63, 68, 73, 79, 84, 87, 92, 94, 106, 107, 114, 117, 126, 133, 135, 140, 150, 154, 165, 169, 174, 191, 195, 202, 205, 214, 219, 220, 234, 251, 263, 265, 272, 289, 291, 296, 308, 324, 328, 333, 347, 351, 358, 361, 368, 371, 377, 380, 393, 422, 441, 445, 455, 460, 477, 570, 607, 609, 632, 663, 699, 711, 713, 719, 731, 741, 752, 768, 769, 779, 790, 797, 811], "ζ = 1/2": [29, 38, 38, 40, 44, 52, 55, 60, 70, 71, 74, 76, 84, 87, 97, 99, 105, 106, 113, 118, 124, 128, 132, 146, 149, 154, 162, 167, 175, 190, 192, 194, 208, 208, 220, 227, 233, 250, 254, 265, 275, 283, 291, 294, 307, 326, 329, 335, 346, 349, 356, 361, 368, 373, 375, 383, 396, 418, 444, 449, 454, 461, 477, 564, 606, 612, 635, 653, 699, 708, 714, 717, 736, 744, 757, 764, 770, 782, 784, 798, 812]}, "(0, 0, ζ)": {"ζ = 0": [0, 0, 0, 38, 45, 51, 51, 56, 61, 61, 78, 78, 86, 94, 96, 96, 105, 105, 109, 124, 124, 128, 140, 140, 150, 154, 173, 173, 182, 182, 188, 201, 201, 214, 228, 228, 245, 256, 256, 281, 281, 285, 287, 302, 302, 320, 320, 340, 340, 342, 350, 362, 362, 368, 371, 371, 415, 426, 438, 438, 444, 444, 486, 602, 602, 613, 613, 618, 703, 705, 705, 724, 724, 728, 769, 769, 772, 795, 795, 804, 809], "ζ = 3/4*": [31, 33, 33, 39, 45, 45, 56, 63, 63, 65, 71, 71, 86, 86, 92, 106, 109, 109, 121, 123, 123, 131, 131, 138, 155, 155, 161, 168, 168, 168, 196, 203, 203, 216, 216, 223, 251, 257, 257, 266, 277, 287, 287, 291, 291, 332, 332, 333, 343, 343, 354, 364, 364, 365, 379, 379, 400, 430, 430, 433, 468, 468, 472, 583, 583, 629, 629, 632, 698, 707, 707, 727, 727, 743, 764, 764, 772, 786, 786, 798, 813], "ζ = 3/2": [32, 34, 34, 40, 47, 47, 67, 67, 73, 77, 77, 78, 78, 92, 102, 102, 104, 109, 109, 114, 123, 133, 134, 134, 137, 137, 162, 162, 187, 190, 190, 205, 208, 209, 215, 215, 245, 245, 245, 256, 265, 284, 284, 294, 294, 334, 345, 345, 358, 358, 360, 364, 367, 367, 384, 384, 384, 428, 428, 448, 451, 472, 472, 569, 569, 634, 634, 652, 699, 715, 715, 726, 726, 752, 766, 766, 774, 774, 774, 794, 812]}}, "density_of_states": {"bin_width_cm-1": 50, "percent_of_modes": [7, 13, 11, 7, 8, 8, 7, 9, 4, 4, 0, 2, 3, 2, 6, 7, 1]}, "mean_frequency_cm-1": 328, "mean_frequency_by_element_cm-1": {"Ag": 55, "Ti": 294, "I": 189, "O": 406}, "debye_temperature_of_the_mean_frequency_K": 628, "widest_gap_cm-1": 78, "branch_groups": [{"branches": 63, "range_cm-1": [0, 486], "kinetic_energy_percent": {"O": 60, "I": 26}}, {"branches": 18, "range_cm-1": [564, 813], "kinetic_energy_percent": {"O": 91}}], "zero_point_energy_meV_per_atom": 60.9, "vibrational_free_energy_meV_per_atom": {"50 K": 60, "100 K": 57, "200 K": 43, "298 K": 21, "600 K": -84, "1000 K": -278}, "vibrational_entropy_J_per_K_mol_atoms": {"50 K": 3.6, "100 K": 8.9, "200 K": 18.0, "298 K": 25.2, "600 K": 40.3, "1000 K": 52.5}, "isochoric_heat_capacity_J_per_K_mol_atoms": {"50 K": 5.4, "100 K": 10.2, "200 K": 16.3, "298 K": 19.5, "600 K": 23.2, "1000 K": 24.3}, "isochoric_specific_heat_at_298_K_J_per_g_K": 0.402, "mean_on_site_force_constant_N_per_m": {"Ag": 25, "Ti": 302, "I": 543, "O": 204}, "rms_displacement_along_one_axis_at_298_K_Å": {"Ag": 0.187, "Ti": 0.108, "I": 0.102, "O": 0.127}, "rms_displacement_along_one_axis_at_0_K_Å": {"Ag": 0.058, "Ti": 0.044, "I": 0.037, "O": 0.065}, "rms_displacement_by_axis_at_298_K_Å": {"Ag": {"c": 0.236, "perpendicular to c": 0.157}, "Ti": {"c": 0.118, "perpendicular to c": 0.103}, "I": {"c": 0.101, "perpendicular to c": 0.102}, "O": {"c": 0.124, "perpendicular to c": 0.128}}}, "ground_state": {"method": "r²SCAN", "program": "dft", "energy_above_hull_meV_per_atom": 1, "magnetic_order": "none"}, "notes_on_the_results": {"notes": ["The optical frequencies at Γ are without the shift of the longitudinal modes, which takes none above the highest.", "The zone's boundary is listed only where a wave doubles the cell. The softest mode there has 49% of its kinetic energy on I, 25% on Ag and 21% on O, and moves the atoms mostly perpendicular to c."]}, "run_times": {"this_property": ["r²SCAN single point (27 atoms, 4×4×4 k-mesh): 34 s on 4 vCPUs (AMD EPYC).", "r²SCAN single point, 127 runs: from 15 s (27 atoms, 4×4×4 k-mesh) to 57 s (54 atoms, 32 k-points) on 16 vCPUs, summing to 81 min.", "r²SCAN DFPT permittivity and Born charges with their ground state (27 atoms, 54 k-points, further k-points of its own for the field's response): 42 s on 16 vCPUs (AMD EPYC).", "phonopy, phonon spectrum and thermal properties from given force constants (27 atoms): 8 s on 4 vCPUs (AMD EPYC).", "phonopy, phonon density of states from given force constants (27 atoms): 4 s on 4 vCPUs (AMD EPYC).", "phonopy, phonon dispersion from given force constants (27 atoms): 2 s on 4 vCPUs (AMD EPYC).", "Together these used 22 vCPU-hours."]}}